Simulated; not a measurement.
{"formula": "KAlTe2", "space_group": "I4/mcm", "property": "surface energy and band edges", "of": {"face": "(1 1 0)", "termination": "half a plane of K, with Te at 1.02 Å beneath it as cut"}, "method": {"name": "r²SCAN+rVV10 on a slab, with HSE06 for the band edges that are marked so", "program": "dft", "known_error": "In our tests on ten faces, ionisation energies were on average 0.4 eV off in HSE06 and 0.8 in r²SCAN, and up to 1.1 and 1.7 too low (MgO), and seven faces' affinities 0.3 and 0.4 eV off on average, and up to 0.9 and 1.2; the surface energy is untested."}, "notes": ["The cut leaves half of one plane on each side, and a face that ends in a whole plane can have very different values.", "The cut breaks 19.1 K–Te (3.63 Å) bonds per nm², besides 4.8 K–K (3.46 Å) contacts, for the two new faces together.", "The slab is bare and stoichiometric. A learned potential (PET-OMat) chose its cut and starting positions, from which r²SCAN+rVV10 relaxed it, with its middle held. A reconstruction may have been missed.", "The remaining notes are on the crystal's structure and ground state.", "The gap in r²SCAN+rVV10 is typically 20 to 30% too narrow, by our tests.", "With spin–orbit coupling a gap in r²SCAN+rVV10 is usually too narrow, so it needn't be nearer the real one than the gap without."], "structure": {"cell": {"a": 8.559, "c": 6.927}, "sites": [["K", "4a", 0, 0, 0.25], ["Al", "4b", 0, 0.5, 0.25], ["Te", "8h", 0.1654, 0.6654, 0]], "relaxed_in": "r²SCAN+rVV10", "starting_structure": "a calculated one from the Materials Project", "slab": {"atoms": 32, "thickness_A": 24.2, "surface_cell": {"a": 6.93, "b": 6.97, "gamma": 60.2}}}, "values": {"surface_energy_J_per_m2": 0.3, "ionisation_energy_eV": 3.42, "electron_affinity_eV": 1.32, "ionisation_energy_hse06_eV": 3.66, "electron_affinity_hse06_eV": 1.22, "gap_at_face_eV": 2.1, "tensile_surface_stress_averaged_over_directions_N_per_m": 0.1, "outer_atoms_move_out_from_slab_middle_A": {"K": -0.34}}, "ground_state": {"method": "r²SCAN+rVV10", "program": "dft", "energy_above_hull_meV_per_atom": 0, "magnetic_order": "none"}, "notes_on_the_results": {"notes": ["The values leave out spin–orbit coupling, which takes the crystal's gap from 2.10 to 1.94 eV, and can move both band edges."]}, "run_times": {"this_property": ["The learned potential PET-OMat, first guess at the structure, which DFT may not use (8 atoms): 10 s on 4 vCPUs (AMD EPYC).", "The learned potential PET-OMat, screening and relaxations of candidate slabs, 3 runs (at most 128 atoms): from 35 s (1 face) to 3.4 min (13 faces) on 16 vCPUs (AMD EPYC), summing to 5.2 min.", "r²SCAN+rVV10 relaxation in a fixed cell (24 atoms, 9 k-points, cell with vacuum, 5 steps): 10 s on 16 vCPUs (AMD EPYC).", "r²SCAN+rVV10 relaxation in a fixed cell (32 atoms, 9 k-points, cell with vacuum, 2 steps): 32 s on 4 vCPUs (AMD EPYC 9R45).", "r²SCAN+rVV10 relaxation in a fixed cell (24 atoms, 6 k-points, cell with vacuum, 4 steps): 3 s on one H100 GPU.", "r²SCAN+rVV10 single point, 6 runs: from 9 s (8 atoms, 54 k-points) to 38 s (24 atoms, 9 k-points, cell with vacuum) on 4 vCPUs, summing to 2.4 min.", "r²SCAN+rVV10 single point with band energies, 3 runs (9 k-points, cell with vacuum): from 32 s to 41 s (both of those: 32 atoms, bands at 20 k-points) on 16 vCPUs (AMD EPYC), summing to 1.8 min.", "HSE06 single point with band energies (8 atoms, 45 k-points, bands at 4 k-points): 12 s on 16 vCPUs (AMD EPYC).", "r²SCAN+rVV10 single point with band energies, 2 runs (8 atoms, bands at 1 k-point): 7 s (45 k-points) and 7 s (3×3×3 k-mesh) on 4 vCPUs (Intel Xeon).", "HSE06 single point, 3 runs (24 atoms, 4 k-points, cell with vacuum): 24 to 28 s each on 16 vCPUs (AMD EPYC), summing to 77 s.", "r²SCAN+rVV10 relaxation in a fixed cell, 3 runs (cell with vacuum): from 18 s (40 atoms, 6 k-points, 4 steps) to 22 s (24 atoms, 9 k-points, 5 steps) on 16 vCPUs (AMD EPYC), summing to 59 s.", "r²SCAN+rVV10 single point, 3 runs (9 k-points, cell with vacuum): from 13 s (24 atoms) to 17 s (32 atoms) on 16 vCPUs (AMD EPYC), summing to 44 s.", "r²SCAN+rVV10 single point, 3 runs: from 8 s (8 atoms, 45 k-points) to 20 s (24 atoms, 4 k-points, cell with vacuum) on 4 vCPUs (AMD EPYC), summing to 46 s.", "Together these used 3.0 vCPU-hours and 3 s of an H100.", "These runs were for 3 cuts of its faces together."]}}